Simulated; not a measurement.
{"formula": "Ru2VSi", "space_group": "Fm-3m", "property": "formation and cohesive energy", "units": {"formation energy": "eV per atom", "cohesive energy": "eV per atom"}, "notes": ["These energies are for 0 K, without zero-point motion, and without spin–orbit coupling unless their method names it.", "The starting structure is a calculated one from the Materials Project, with 4 atoms in the primitive cell.", "Each ground state has the lowest of a few collinear magnetic orders, which needn't be the real crystal's.", "A method without structure_from relaxed the crystal itself. Its time sums all of its runs on this crystal, with any search of magnetic orders. A method with structure_from starts from that ground state, whose runs its time leaves out, and so does one with relaxed_again_from, which then relaxes the crystal by its own method. Runs on elements and free atoms, which many crystals share, are mostly left out too. Machines differ, so like runs' times can differ severalfold. K-points are counted before symmetry."], "calculated": {"learned potentials": [{"method": "MACE-MPA-0 (a learned potential that was trained on PBE), at its own relaxed structure and not DFT's", "program": "UPET 0.3.1; MACE 0.3.16; ASE 3.30", "values": {"formation energy": -0.565}, "vCPU_hours": 0.35, "longest_run": "The learned potentials MACE-MPA-0, PET-MAD, PET-OMat and PET-OMATPES, relaxation in each (16 atoms): 35 s on 4 vCPUs (Intel Xeon)", "time_is_shared_with": ["PET-OMATPES", "PET-OMat"]}, {"method": "PET-OMat (a learned potential that was trained on PBE), at its own relaxed structure and not DFT's", "program": "UPET 0.3.1; MACE 0.3.16; ASE 3.30", "values": {"formation energy": -0.543}, "vCPU_hours": 0.35, "longest_run": "The learned potentials MACE-MPA-0, PET-MAD, PET-OMat and PET-OMATPES, relaxation in each (16 atoms): 35 s on 4 vCPUs (Intel Xeon)", "time_is_shared_with": ["PET-OMATPES", "MACE-MPA-0"]}, {"method": "PET-OMATPES (a learned potential that was trained on r²SCAN), at its own relaxed structure and not DFT's", "program": "UPET 0.3.1; MACE 0.3.16; ASE 3.30", "values": {"formation energy": -0.634}, "vCPU_hours": 0.35, "longest_run": "The learned potentials MACE-MPA-0, PET-MAD, PET-OMat and PET-OMATPES, relaxation in each (16 atoms): 35 s on 4 vCPUs (Intel Xeon)", "time_is_shared_with": ["PET-OMat", "MACE-MPA-0"]}], "the local density approximation": [{"method": "LDA", "program": "our DFT code", "notes": ["Its PAW files were made for PBE, and in tests two programs' LDA formation energies typically differed by 0.01 eV per atom, and by 0.02 in oxides."], "values": {"formation energy": -0.576}, "magnetic_order": "antiferromagnetic", "vCPU_hours": 0.3, "longest_run": "Our DFT code, LDA single point (16 atoms, 216 k-points, spin-polarised, light settings): 39 s on 4 vCPUs (Intel Xeon)"}], "GGAs": [{"method": "AM05", "program": "VASP 6.6.1", "values": {"formation energy": -0.612}, "magnetic_order": "antiferromagnetic"}, {"method": "BLYP", "program": "our DFT code", "values": {"formation energy": -0.404}, "magnetic_order": "antiferromagnetic", "vCPU_hours": 0.53, "longest_run": "Our DFT code, BLYP relaxation (8 atoms, 2,048 k-points, spin-polarised, 4 steps): 49 s on 16 vCPUs (Intel Xeon)"}, {"method": "PBE", "program": "VASP 6.6.1", "values": {"formation energy": -0.554}, "magnetic_order": "antiferromagnetic"}, {"method": "PBE", "program": "our DFT code", "values": {"formation energy": -0.554}, "magnetic_order": "antiferromagnetic", "vCPU_hours": 0.31, "longest_run": "Our DFT code, PBE single point (8 atoms, 2,048 k-points, spin-polarised): 65 s on 4 vCPUs (Intel Xeon)"}, {"method": "PBEsol", "program": "our DFT code", "values": {"formation energy": -0.59}, "magnetic_order": "antiferromagnetic", "vCPU_hours": 0.27, "longest_run": "Our DFT code, PBEsol single point (8 atoms, 2,048 k-points, spin-polarised): 23 s on 4 vCPUs (AMD EPYC)"}, {"method": "PBEsol", "program": "VASP 6.6.1", "values": {"formation energy": -0.591}, "magnetic_order": "antiferromagnetic"}, {"method": "revPBE", "program": "our DFT code", "values": {"formation energy": -0.549}, "magnetic_order": "antiferromagnetic", "vCPU_hours": 0.28, "longest_run": "Our DFT code, revPBE single point (8 atoms, 2,048 k-points, spin-polarised): 29 s on 4 vCPUs (AMD EPYC)"}, {"method": "RPBE", "program": "our DFT code", "values": {"formation energy": -0.547}, "magnetic_order": "antiferromagnetic", "vCPU_hours": 0.38, "longest_run": "Our DFT code, RPBE single point (8 atoms, 2,048 k-points, spin-polarised): 53 s on 4 vCPUs (Intel Xeon)"}], "GGAs with dispersion forces": [{"method": "BEEF-vdW", "program": "VASP 6.6.1", "values": {"formation energy": -0.563}, "magnetic_order": "antiferromagnetic"}, {"method": "optB86b-vdW", "program": "VASP 6.6.1", "values": {"formation energy": -0.54}, "magnetic_order": "antiferromagnetic"}, {"method": "optB88-vdW", "program": "VASP 6.6.1", "values": {"formation energy": -0.488}, "magnetic_order": "antiferromagnetic"}, {"method": "PBE+D3", "program": "our DFT code", "values": {"formation energy": -0.611}, "magnetic_order": "antiferromagnetic", "vCPU_hours": 0.36, "longest_run": "Our DFT code, PBE+D3 single point (16 atoms, 216 k-points, spin-polarised, light settings): 41 s on 4 vCPUs (Intel Xeon)"}, {"method": "rev-vdW-DF2", "program": "VASP 6.6.1", "values": {"formation energy": -0.536}, "magnetic_order": "antiferromagnetic"}, {"method": "revPBE+D3", "program": "our DFT code", "values": {"formation energy": -0.662}, "magnetic_order": "antiferromagnetic", "vCPU_hours": 0.4, "longest_run": "Our DFT code, revPBE+D3 relaxation (4 atoms, 16×16×16 k-mesh, spin-polarised, 4 steps): 32 s on 4 vCPUs (Intel Xeon)"}, {"method": "rVV10", "program": "VASP 6.6.1", "values": {"formation energy": -0.485}, "magnetic_order": "antiferromagnetic"}, {"method": "vdW-DF-cx", "program": "VASP 6.6.1", "values": {"formation energy": -0.566}, "magnetic_order": "antiferromagnetic"}, {"method": "vdW-DF2", "program": "VASP 6.6.1", "values": {"formation energy": -0.361}, "magnetic_order": "antiferromagnetic, undecided"}, {"method": "vdW-DF3-opt2", "program": "VASP 6.6.1", "values": {"formation energy": -0.539}, "magnetic_order": "antiferromagnetic"}, {"method": "BEEF-vdW, with its ensemble's spread", "program": "VASP 6.6.1", "relaxed_again_from": "r²SCAN", "magnetic_order_of_its_ground_state": "antiferromagnetic, undecided", "uncertainty_of_the_calculation": {"formation energy": 0.12}, "values": {"formation energy": -0.563}}], "meta-GGAs": [{"method": "LAK", "program": "VASP 6.6.1", "values": {"formation energy": -0.646}, "magnetic_order": "antiferromagnetic", "notes_on_the_results": {"notes": ["Its formation energy is from hcp Ru (space group P6_3/mmc), bcc V (space group Im-3m, antiferromagnetic in LAK, unlike the real metal) and Si (space group Fd-3m)."]}}, {"method": "MS2", "program": "VASP 6.6.1", "notes": ["In our tests on magnetic metals, MS2's runs in VASP on one structure settled in states up to 0.17 eV per atom apart."], "values": {"formation energy": -0.612}, "magnetic_order": "antiferromagnetic"}, {"method": "revTPSS", "program": "VASP 6.6.1", "notes": ["In our tests this functional took one or more elements, which it isn't run on, to energies that seem too low by over 0.1 eV per atom. A compound could do the same."], "values": {"formation energy": -0.642}, "magnetic_order": "antiferromagnetic"}, {"method": "r²SCAN", "program": "our DFT code", "values": {"formation energy": -0.643, "cohesive energy": 6.13}, "magnetic_order": "antiferromagnetic, undecided", "vCPU_hours": 0.38, "longest_run": "Our DFT code, r²SCAN single point (8 atoms, 432 k-points, spin-polarised, light settings): 32 s on 4 vCPUs (Intel Xeon)"}, {"method": "r²SCAN", "program": "VASP 6.6.1", "values": {"formation energy": -0.642, "cohesive energy": 6.11}, "magnetic_order": "antiferromagnetic, undecided"}, {"method": "r²SCAN", "program": "ABINIT 10.8.3", "values": {"formation energy": -0.631}, "magnetic_order": "antiferromagnetic, undecided"}, {"method": "r²SCAN+D3", "program": "our DFT code", "values": {"formation energy": -0.671}, "magnetic_order": "antiferromagnetic", "vCPU_hours": 0.52, "longest_run": "Our DFT code, r²SCAN+D3 single point (16 atoms, 216 k-points, spin-polarised, light settings): 51 s on 4 vCPUs (Intel Xeon)"}, {"method": "r²SCAN+D4", "program": "our DFT code", "values": {"formation energy": -0.664}, "magnetic_order": "antiferromagnetic, undecided", "vCPU_hours": 0.35, "longest_run": "Our DFT code, r²SCAN+D4 single point (16 atoms, 216 k-points, spin-polarised, light settings): 27 s on 4 vCPUs (AMD EPYC)"}, {"method": "r²SCAN+rVV10", "program": "our DFT code", "values": {"formation energy": -0.649, "cohesive energy": 6.43}, "magnetic_order": "antiferromagnetic, undecided", "vCPU_hours": 0.54, "longest_run": "Our DFT code, r²SCAN+rVV10 single point (8 atoms, 432 k-points, spin-polarised, light settings): 31 s on 4 vCPUs (Intel Xeon)"}, {"method": "SCAN", "program": "VASP 6.6.1", "values": {"formation energy": -0.705}, "magnetic_order": "antiferromagnetic, undecided", "notes_on_the_results": {"notes": ["Its formation energy is from hcp Ru (space group P6_3/mmc), bcc V (space group Im-3m, ferromagnetic in SCAN, unlike the real metal) and Si (space group Fd-3m)."]}}], "hybrid functionals": [{"method": "HSE06", "program": "our DFT code", "values": {"formation energy": -0.902}, "magnetic_order": "antiferromagnetic", "vCPU_hours": 3.1, "longest_run": "Our DFT code, HSE06 relaxation (8 atoms, 216 k-points, spin-polarised, 4 steps): 3.6 min on 16 vCPUs (AMD EPYC)", "notes_on_the_results": {"notes": ["Its formation energy is from hcp Ru (space group P6_3/mmc), bcc V (space group Im-3m, ferromagnetic in the lowest state that our search found in HSE06, unlike the real metal; the moments lower it by about 35 meV per atom) and Si (space group Fd-3m)."]}}, {"method": "HSE06+D3", "program": "our DFT code", "values": {"formation energy": -0.966}, "magnetic_order": "antiferromagnetic", "vCPU_hours": 5.7, "longest_run": "Our DFT code, HSE06+D3 relaxation (8 atoms, 216 k-points, spin-polarised, 5 steps): 9.8 min on 16 vCPUs (AMD EPYC)", "notes_on_the_results": {"notes": ["Its formation energy is from hcp Ru (space group P6_3/mmc), bcc V (space group Im-3m, ferromagnetic in the lowest state that our search found in HSE06+D3, unlike the real metal; the moments lower it by about 35 meV per atom) and Si (space group Fd-3m)."]}}, {"method": "HSEsol", "program": "our DFT code", "values": {"formation energy": -0.907}, "magnetic_order": "antiferromagnetic", "vCPU_hours": 3.7, "longest_run": "Our DFT code, HSEsol relaxation (8 atoms, 216 k-points, spin-polarised, 5 steps): 5.6 min on 16 vCPUs (AMD EPYC)", "notes_on_the_results": {"notes": ["Its formation energy is from hcp Ru (space group P6_3/mmc), bcc V (space group Im-3m, ferromagnetic in the lowest state that our search found in HSEsol, unlike the real metal) and Si (space group Fd-3m)."]}}, {"method": "r²SCAN0", "program": "our DFT code", "values": {"formation energy": -1.058}, "magnetic_order": "antiferromagnetic", "vCPU_hours": 5.0, "longest_run": "Our DFT code, r²SCAN0 relaxation (4 atoms, 432 k-points, spin-polarised, 5 steps): 4.2 min on 16 vCPUs (AMD EPYC)", "notes_on_the_results": {"notes": ["Its formation energy is from hcp Ru (space group P6_3/mmc), bcc V (space group Im-3m, ferromagnetic in the lowest state that our search found in r²SCAN0, unlike the real metal) and Si (space group Fd-3m)."]}}], "the RPA": [{"method": "RPA", "program": "VASP 6.6.1", "structure_from": "r²SCAN", "magnetic_order_of_its_ground_state": "antiferromagnetic, undecided", "uncertainty_of_the_calculation": {"formation energy": 0.04}, "notes": ["In our two tests on magnetic alloys the RPA was no surer than r²SCAN.", "The RPA's orbitals, r²SCAN's and not PBEsol's, were chosen here partly because they matched measured energies and volumes slightly better, in tests that may have included this crystal."], "values": {"formation energy": -0.57}}]}, "without_a_value": [{"methods": ["PBE+U in our DFT code"], "why": "Our set-up doesn't run it: PBE+U's Hubbard U and elements' energies were fitted to oxides, and don't hold in an alloy."}, {"methods": ["r²SCAN-L in VASP"], "why": "It gave no result. The electrons settled in another state when the bands were calculated."}, {"methods": ["AFQMC on cohesion, on r²SCAN in our DFT code"], "why": "Our set-up doesn't run it: As it's set up here, AFQMC walks closed shells at one k-point, so it takes only an insulator without moments, and this crystal isn't one."}, {"methods": ["diffusion Monte Carlo on cohesion, on r²SCAN in our DFT code"], "why": "Our set-up doesn't run it: As it's set up here, diffusion Monte Carlo takes only an insulator without moments, and this crystal isn't one."}]}